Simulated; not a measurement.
{"formula": "TaRuS4", "space_group": "Amm2", "property": "electric field gradients and quadrupole couplings", "method": {"name": "r²SCAN+rVV10", "program": "dft", "known_error": "In our tests on 74 crystals, 83 quadrupole couplings of various elements lay typically 10% from the measured ones, and within 25% four times in five, though small ones can be far off."}, "notes": ["The gradients are for atoms at rest. Vzz is the tensor's principal value of largest size. A coupling is the size of eQVzz/h, for the isotope's tabulated quadrupole moment Q (Stone, IAEA, INDC(NDS)-0833, 2021). A site's number counts its element's sites in the structure's order.", "Spin–orbit coupling is left out, which can move the gradients at and beside Ta. In our tests it moved some heavy elements' by next to nothing, and Bi's in Bi₂Se₃ by over half."], "caution": "Some of these results are doubtful; see the notes after them.", "structure": {"cell": {"a": 3.333, "b": 12.255, "c": 5.458}, "sites": [["Ru", "2a", 0, 0, 0], ["Ta", "2b", 0.5, 0, 0.4935], ["S", "4d", 0, 0.1277, 0.3281], ["S", "4e", 0.5, 0.1207, 0.8429]], "relaxed_in": "r²SCAN+rVV10", "starting_structure": "a calculated one from the Open Quantum Materials Database"}, "values": {"sites": {"Ru": {"Vzz_1e21_V_per_m2": 1.88, "asymmetry": 0.99, "isotope": "101Ru", "quadrupole_coupling_size_MHz": 20.9, "highest_NQR_line_MHz": 5.55}, "Ta": {"Vzz_1e21_V_per_m2": -23.7, "asymmetry": 0.21, "isotope": "181Ta", "quadrupole_coupling_size_MHz": 1817, "highest_NQR_line_MHz": 388}, "S1": {"Vzz_1e21_V_per_m2": 7.94, "asymmetry": 0.64, "Vzz_axis": "at 15° to its shortest bond (to Ru)", "isotope": "33S", "quadrupole_coupling_size_MHz": 13.3, "highest_NQR_line_MHz": 7.11}, "S2": {"Vzz_1e21_V_per_m2": -10.7, "asymmetry": 0.62, "Vzz_axis": "at 75° to its shortest bond (to Ru)", "isotope": "33S", "quadrupole_coupling_size_MHz": 17.9, "highest_NQR_line_MHz": 9.51}}}, "ground_state": {"method": "r²SCAN+rVV10", "program": "dft", "energy_above_hull_meV_per_atom": 97, "magnetic_order": "none"}, "notes_on_the_results": {"notes": ["By Löwdin's projections, S1's p orbital along the axis of Vzz holds 1.36 electrons, and the two across it 1.52 each on average; S2's p orbital along the axis of Vzz holds 1.57 electrons, and the two across it 1.37 each on average. These counts move charge from anions to cations, so they compare only between sites with like neighbours, and to about 0.03 electron. In our tests such counts followed large changes of a gradient, but not always those of about 10%.", "At Ru and Ta, a coarser mesh of k-points may change the gradient by up to a quarter, or by 0.04 × 10²¹ V/m² where it is small.", "Where the asymmetry is near 1, Vzz's sign and axis say little.", "The remaining notes are on the crystal's structure and ground state.", "Another structure of this formula, one built by analogy with a form of TaRuTe₄, in space group Pmn2_1, lies 12 meV per atom below the crystal."]}, "run_times": {"this_property": ["r²SCAN+rVV10 single point with electric field gradients, 2 runs (6 atoms): 13 s (1,792 k-points) and 22 s (3,600 k-points) on 16 vCPUs (AMD EPYC).", "r²SCAN+rVV10 single point (6 atoms, 792 k-points): 27 s on 4 vCPUs (AMD EPYC).", "Together these used 11 vCPU-minutes."]}}